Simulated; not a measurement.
{"fragment": "CpH", "formula": "C5H6", "abbreviations": {"CpH": "cyclopentadiene, C5H6"}, "face": "NiSi(010)", "about": "Part of a network of reactions for the thermal atomic layer deposition of NiSi on itself. The slab was cut from the crystal at rev-vdW-DF2's lattice (a = 5.156, b = 3.364, c = 5.600 Å), and is 6.7 Å thick, with its lowest 40% of atoms held and Ni and Si outermost. In rev-vdW-DF2 its surface energy is 16% above that of the lowest face that was tried, (111), at chemical potentials midway between those of the film's equilibria with its two neighbouring solids. In rev-vdW-DF2's tests of this slab with Cl, CO and an adatom, a finer k-mesh than the energies' moved an energy of adsorption by up to 0.01 eV (0.9%), a wider cell (where the site was the same) by 0.05 eV (3.9%), and more held layers by 0.03 eV (2.3%), where the percentages are of those energies' mean size. Large adsorbates in the wide cell also shift the top atoms sideways, by up to 0.5 Å, which those tests don't cover. ", "method": "Plane-wave PAW DFT. rev-vdW-DF2 made the structures and vibrations, from starts that learned potentials proposed, and r²SCAN+rVV10, optB88-vdW and RPBE are single points on those structures. optB88-vdW is close kin to rev-vdW-DF2, so their agreement shows little, and RPBE has no dispersion, so it binds large fragments too weakly. A star marks what is adsorbed. Each fragment is alone in its cell on a clean face, where a film that grows is crowded and rough. Energies are electronic, with no zero-point energy unless they say so. The slab is Ni40Si40, with its lowest 32 atoms held, in a cell of 1.16 nm² by 22.5 Å, with a dipole correction. Its k-mesh is 2×2 shifted for structures and 3×3 shifted for energies, which are extrapolated from a Gaussian smearing of 0.2 eV. Each energy had a search for lower electronic states. rev-vdW-DF2's also tested for a magnet, and the other methods have spin only where it found one. Free molecules and solids were relaxed in rev-vdW-DF2 too, in cells and meshes of their own, and each method has one cutoff for them and the slab. Atoms count as bonded within 1.22 times the sum of their covalent radii plus 0.1 Å, and hollows of different stacking aren't told apart. Wavenumbers are with the slab held still, so by the reduced mass the stretch of a bond to one of its atoms is too low, by up to about half where that atom is much the lighter.", "search": "The learned potential PET-MAD relaxed 112 starts, which were made by docking it at random sites. It then tried 96 changes to the lowest. Another learned potential relaxed 144 more starts. DFT relaxed 3 of the proposed structures.", "known_errors": ["Against 9 binding energies of H, O and small molecules on Ru, Rh and Ir, derived from measurements, the mean absolute error was 0.33 eV (29% of the mean size) in rev-vdW-DF2, 0.49 (43%) in r²SCAN+rVV10, 0.33 (29%) in optB88-vdW and 0.29 (25%) in RPBE. In rev-vdW-DF2, all of them were too strong. RPBE's error is mostly that of NH₃ and two alkanes, which it binds too weakly or not at all. In rev-vdW-DF2, 7 differences between them of over 0.2 eV (0.61 on average) were 25% off, and 100% had the right sign. So rev-vdW-DF2 missed our pass mark (0.2 eV and 25%, with differences under 50% off and 85% right in sign). Trends between faces are barely tested. No measured case had a halogen, a precursor or a large ligand, or was on Mo or a compound.", "A random 75 early fragments were searched again, about three times as hard and from another seed. In rev-vdW-DF2 that found a state over 0.1 eV lower (3% of a mean formation energy) in 6 of them, by at most 0.8 eV. The larger ones among them had had about 50 to 65 starts on PET-MAD, where later ones have 112."], "first_starts_that_became_something_else_on_PET-MAD": {"cyclo[CCH2CH2CHCH]*": 1}, "adsorption_energy_eV": {"reaction": "CpH(g) → CpH*", "rev-vdW-DF2": -2.32, "r²SCAN+rVV10": -2.72, "optB88-vdW": -2.23, "RPBE": -1.05, "range": "1.67 eV, 80% of their mean size (0.49 eV without RPBE)", "signs": "agree"}, "formation_energy_eV": {"reaction": "5 CH4(g) → CpH* + 7 H2(g)", "rev-vdW-DF2": 3.68, "r²SCAN+rVV10": 4.04, "optB88-vdW": 3.75, "RPBE": 5.45, "range": "1.77 eV, 42% of their mean size (0.36 eV without RPBE)", "signs": "agree"}, "desorption": {"about": "Whole, by detailed balance with an ideal gas, assuming that every collision sticks with no barrier, on 15 sites a nm². It may react sooner. The adsorbate's atoms vibrate harmonically on a rigid slab, with imaginary modes and those under 50 cm⁻¹ raised to that, which understates the entropy of what is loosely bound.", "°C": [200, 300, 400], "rev-vdW-DF2_zero_point_change_on_adsorbing_eV": 0.06, "free_energy_of_adsorption_at_10_Pa_eV": {"rev-vdW-DF2": [-0.87, -0.57, -0.28], "r²SCAN+rVV10": [-1.27, -0.98, -0.69], "optB88-vdW": [-0.78, -0.48, -0.19], "RPBE": [0.41, 0.7, 0.99]}, "log10_rate_constant_per_s": {"rev-vdW-DF2": [-5.2, -1.1, 1.8], "r²SCAN+rVV10": [-9.6, -4.6, -1.2], "optB88-vdW": [-4.3, -0.3, 2.5], "RPBE": [8.3, 10.1, 11.4], "range": [17.9, 14.7, 12.6], "range_without_RPBE": [5.3, 4.3, 3.7]}}, "in_rev-vdW-DF2": {"bonded": "C to 1 Si (×2); C to 1 Ni (×2)", "bonds_to_the_slab_Å": {"C1–Si(s)": [1.95], "C3–Ni(s)": [2.17], "C5–Ni(s)": [2.18], "C10–Si(s)": [1.93]}, "own_bonds_Å": {"C1–C3": 1.52, "C3–C5": 1.39, "C5–C7": 1.51, "C1–C10": 1.56, "C7–C10": 1.54}, "bader_charge_e": -1.23, "bader_charges_e": {"C1": -0.59, "C3": -0.11, "C5": -0.1, "C7": 0.04, "C10": -0.59}, "work_function_eV": {"clean": 5.01, "with_it": 4.4}, "d_band_centre_of_the_bonded_atoms_when_clean_eV": -1.77, "largest_move_of_a_slab_atom_Å": 0.29, "wavenumbers_cm-1": "139 179 203 267 302 389 485 638 722 739 756 857 880 909 922 955 979 1004 1066 1074 1119 1148 1188 1245 1296 1415 1437 2855 2873 2960 3002 3067 3089", "poses_and_their_eV_above_it_on_the_structures_mesh": [["C to 1 Si (×2); C to 1 Ni (×2)", 0.0], ["C to 1 Ni (×2); C to 1 Si (×2)", 0.03], ["C to 1 Ni; C to 1 Si (×2)", 0.39]], "structure_Å": "C1 0.00 0.00 1.69; H2 -0.61 0.31 2.57; C3 1.40 0.55 1.84; H4 1.60 1.62 1.93; C5 2.28 -0.43 2.32; H6 3.25 -0.21 2.76; C7 1.49 -1.67 2.67; H8 1.18 -1.60 3.74; H9 2.04 -2.62 2.55; C10 0.28 -1.53 1.73; H11 -0.59 -2.14 1.98; Si(s) -0.95 0.62 0.11; Ni(s) 2.61 -0.16 0.18; Si(s) 1.05 -1.88 -0.02"}, "run_times": ["a search for a fragment's poses with the learned potential PET-MAD (91 atoms): 972 s on 16 vCPUs (Intel Xeon).", "relaxations with a learned potential, and not DFT (91 atoms): 22 s on one shared H100.", "rev-vdW-DF2 relaxation of a slab, 4 runs (80 to 91 atoms): 40 to 155 s each on 16 vCPUs (AMD EPYC, Intel Xeon).", "rev-vdW-DF2 single point on a slab, with a search for lower electronic states, 3 runs (80 to 91 atoms): 25 to 385 s each on 16 vCPUs (AMD EPYC, Intel Xeon).", "r²SCAN+rVV10 single point on a slab, with a search for lower electronic states, 2 runs (80 to 91 atoms): 201 to 243 s each on 16 vCPUs (AMD EPYC, Intel Xeon).", "optB88-vdW single point on a slab, with a search for lower electronic states, 2 runs (80 to 91 atoms): 48 to 93 s each on 16 vCPUs (Intel Xeon).", "RPBE single point on a slab, with a search for lower electronic states, 2 runs (80 to 91 atoms): 28 to 38 s each on 16 vCPUs (AMD EPYC).", "rev-vdW-DF2 force constants of an adsorbate by finite differences in the DFT code, 2 runs (91 atoms): 461 to 578 s each on 16 vCPUs (AMD EPYC)."]}